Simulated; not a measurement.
{"formula": "Na2UTeO7", "space_group": "Ama2", "property": "surface energy and band edges", "of": {"face": "(1 1 0)", "termination": "O, with O at 0.18 Å and O at 0.31 Å beneath it as cut"}, "method": {"name": "r²SCAN on a slab, with HSE06 for the band edges that are marked so", "program": "dft", "known_error": "In our tests on ten faces, ionisation energies were on average 0.4 eV off in HSE06 and 0.8 in r²SCAN, and up to 1.1 and 1.7 too low (MgO), and seven faces' affinities 0.3 and 0.4 eV off on average, and up to 0.9 and 1.2; the surface energy is untested."}, "notes": ["The band edges are the crystal's own, and leave out the face's states in the gap.", "The cut breaks 8.3 Na–O (2.34 to 2.62 Å), 4.1 U–O (2.23 to 2.35 Å) and 2.1 Te–O (1.96 Å) bonds per nm², for the two new faces together.", "The slab is bare and stoichiometric. A learned potential (PET-OMat) chose its cut and starting positions, from which r²SCAN relaxed it, with its middle held. A reconstruction may have been missed.", "The remaining notes are on the crystal's structure and ground state.", "Where empty 5f levels set the gap, that in r²SCAN can be far narrower than a hybrid functional's, and we haven't tested it against measurement.", "With spin–orbit coupling a gap in r²SCAN is usually too narrow, so it needn't be nearer the real one than the gap without."], "values": {"surface_energy_J_per_m2": 0.74, "ionisation_energy_eV": 6.97, "electron_affinity_eV": 4.76, "ionisation_energy_hse06_eV": 7.84, "electron_affinity_hse06_eV": 3.97, "gap_at_face_eV": 1.77, "filled_surface_states_above_valence_top_eV": 0.45, "tensile_surface_stress_averaged_over_directions_N_per_m": 1.5, "outer_atoms_move_out_from_slab_middle_A": {"O": 0.0}}, "structure": {"cell": {"a": 7.534, "b": 10.406, "c": 7.531}, "sites": [["Na", "4a", 0, 0, 0], ["Na", "4b", 0.25, 0.2305, 0.2621], ["U", "4b", 0.25, 0.2373, 0.75], ["Te", "4a", 0, 0, 0.5188], ["O", "4b", 0.25, 0.0532, 0.5262], ["O", "4b", 0.25, 0.1474, 0.964], ["O", "4b", 0.25, 0.3279, 0.5401], ["O", "8c", 0.0175, 0.371, 0.1955], ["O", "8c", 0.0457, 0.3786, 0.8363]], "relaxed_in": "r²SCAN", "starting_structure": "a calculated one from the Materials Project", "slab": {"atoms": 132, "thickness_A": 18.3, "surface_cell": {"a": 7.53, "b": 12.85, "gamma": 90.0}}}, "ground_state": {"method": "r²SCAN", "program": "dft", "energy_above_hull_meV_per_atom": 0, "magnetic_order": "none"}, "notes_on_the_results": {"notes": ["The band edges in HSE06 rest on its gap for the crystal, of 3.87 eV. Spin–orbit coupling, which is left out, may narrow this gap, as it does those of UO₃'s forms by 0.4 to 1.0 eV (Wei et al., 2025). Without it, HSE06's gaps for four of those are 0.3 to 1.3 eV wider than the measured ones.", "The values leave out spin–orbit coupling, which takes the crystal's gap from 2.21 to 2.00 eV, and can move both band edges."]}, "run_times": {"this_property": ["The learned potential PET-OMat, first guess at the structure, which DFT may not use (22 atoms): 9 s on 4 vCPUs (AMD EPYC).", "The learned potential PET-OMat, screening and relaxations of candidate slabs, 6 runs: from 2.2 min (at most 128 atoms, 1 face) to 17 min (at most 128 atoms, 13 faces) on 16 vCPUs, summing to 48 min.", "r²SCAN relaxation in a fixed cell, 7 runs (cell with vacuum): from 40 s (44 atoms, 9 k-points, 7 steps) to 8.6 min (132 atoms, 15 k-points, 9 steps) on 16 vCPUs, summing to 19 min.", "r²SCAN single point, 26 runs: from 14 s (44 atoms, 24 k-points) to 12 min (132 atoms, 48 k-points, cell with vacuum) on 16 vCPUs, summing to 85 min.", "r²SCAN single point, 6 runs: from 20 s (22 atoms, 45 k-points) to 1.9 min (44 atoms, 24 k-points) on 4 vCPUs, summing to 5.7 min.", "r²SCAN single point with band energies, 3 runs (cell with vacuum): from 65 s (66 atoms, 9 k-points, bands at 20 k-points) to 10 min (132 atoms, 40 k-points, bands at 17 k-points) on 16 vCPUs (AMD EPYC), summing to 14 min.", "r²SCAN single point with band energies, 2 runs (22 atoms, bands at 1 k-point): 29 s (36 k-points) and 30 s (45 k-points) on 4 vCPUs (Intel Xeon).", "HSE06 single point with band energies (22 atoms, 45 k-points, bands at 4 k-points): 2.6 min on 16 vCPUs (AMD EPYC).", "HSE06 single point, 2 runs (88 atoms, cell with vacuum): 47 min (2 k-points) and 70 min (6 k-points) on 32 vCPUs (AMD EPYC).", "HSE06 single point (44 atoms, 4 k-points, cell with vacuum): 7.4 min on 16 vCPUs (Intel Xeon).", "Together these used 109 vCPU-hours.", "These runs were for 8 cuts of its faces together."]}}